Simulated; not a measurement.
{"formula": "Hf3Fe2Ga4", "space_group": "C2/m", "property": "electric field gradients and quadrupole couplings", "method": {"name": "r²SCAN", "program": "dft", "known_error": "In our tests on 74 crystals, none a known magnet or with a U, 83 quadrupole couplings lay typically 10% from the measured ones, but small ones can be far off, and in four salts with nearly degenerate d orbitals Fe's Mössbauer splittings were mostly 1.6 to 3 times too large."}, "notes": ["The gradients are for atoms at rest. Vzz is the tensor's principal value of largest size. A coupling is the size of eQVzz/h, for the isotope's tabulated quadrupole moment Q (Stone, IAEA, INDC(NDS)-0833, 2021). A site's number counts its element's sites in the structure's order.", "Spin–orbit coupling is left out, which can move the gradients at and beside Hf. In our tests it moved some heavy elements' by next to nothing, and Bi's in Bi₂Se₃ by over half.", "The gradients are those of the magnetic state, whose order, uneven filling of the orbitals or slight distortion can give a site a gradient or an asymmetry that the structure's symmetry forbids. Where it makes a site's atoms differ, the largest is given. An NQR line leaves out the hyperfine field of that order, which would split it.", "The remaining notes are on the crystal's structure and ground state.", "r²SCAN puts the magnetic metals Cr, Fe and Co too low in energy beside many of their compounds, so one that has been made can seem unstable, most of all where that element is among its competing phases.", "r²SCAN can give a metal moments that are too large, or that the real one lacks, and can choose the wrong order."], "caution": "Some of these results are doubtful; see the notes after them.", "structure": {"cell": {"a": 9.829, "b": 4.229, "c": 7.981, "beta": 116.85}, "sites": [["Hf", "2a", 0, 0, 0], ["Hf", "4i", 0.3424, 0, 0.3247], ["Fe", "4i", 0.3495, 0, 0.6802], ["Ga", "4i", 0.0709, 0, 0.3961], ["Ga", "4i", 0.2921, 0, 0.9458]], "relaxed_in": "r²SCAN", "starting_structure": "a calculated one from the Alexandria database"}, "values": {"sites": {"Hf1": {"Vzz_1e21_V_per_m2": -24.6, "asymmetry": 0.24, "isotope": "177Hf", "quadrupole_coupling_size_MHz": 2004, "highest_NQR_line_MHz": 427}, "Hf2": {"Vzz_1e21_V_per_m2": -16.6, "asymmetry": 0.35, "isotope": "177Hf", "quadrupole_coupling_size_MHz": 1352, "highest_NQR_line_MHz": 286}, "Fe": {"Vzz_1e21_V_per_m2": 6.81, "asymmetry": 0.3}, "Ga1": {"Vzz_1e21_V_per_m2": -7.0, "asymmetry": 0.57, "Vzz_axis": "along b", "isotope": "69Ga", "quadrupole_coupling_size_MHz": 29.0, "highest_NQR_line_MHz": 15.2}, "Ga2": {"Vzz_1e21_V_per_m2": -5.25, "asymmetry": 0.9, "Vzz_axis": "towards a neighbouring Fe", "isotope": "69Ga", "quadrupole_coupling_size_MHz": 21.7, "highest_NQR_line_MHz": 12.2}}}, "ground_state": {"method": "r²SCAN", "program": "dft", "energy_above_hull_meV_per_atom": 63, "magnetic_order": "antiferromagnetic"}, "notes_on_the_results": {"notes": ["By Löwdin's projections, Ga1's p orbital along the axis of Vzz holds 0.97 electrons, and the two across it 0.84 each on average; Ga2's p orbital along the axis of Vzz holds 0.89 electrons, and the two across it 0.81 each on average. These counts move charge from anions to cations, so they compare only between sites with like neighbours, and to about 0.03 electron. In our tests an imbalance of under 0.2 electron followed the gradient poorly.", "At Hf1, Hf2 and Fe, a coarser mesh of k-points may change the gradient by up to a quarter, or by 0.04 × 10²¹ V/m² where it is small.", "Where the asymmetry is near 1, Vzz's sign and axis say little.", "The remaining notes are on the crystal's structure and ground state.", "A non-collinear magnetic order, of which none was calculated, is likely to be lower.", "In its magnetic order, a distortion strains the crystal by up to 0.3%, which is averaged out in the structure that is given."]}, "run_times": {"this_property": ["r²SCAN single point with electric field gradients, 2 runs (18 atoms, spin-polarised): 92 s (315 k-points) and 20 min (700 k-points) on 16 vCPUs (AMD EPYC).", "r²SCAN single point (18 atoms, 315 k-points, spin-polarised): 2.8 min on 16 vCPUs (AMD EPYC).", "Together these used 6.4 vCPU-hours."]}}